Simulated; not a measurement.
{"formula": "CoGaCrO4", "space_group": "P4_122", "property": "magnetic ground state among collinear orders", "method": {"name": "r²SCAN+U (U = 2.3 eV on Co and 1 eV on Cr)", "program": "dft", "known_error": "On oxides and halides with a U in our tests, it told rightly whether a magnet has a net moment or is an antiferromagnet in 158 of 184, missed measured ordered moments by 0.3 μB on average, and gave an order to 10 of 11 that really have none. Its competing phases and elements may have used any of our builds. Put on one zero, their energies agreed within 0.13 meV per atom in nine of ten, but about one magnetic run in fifty ended in another state."}, "notes": ["The moments are spins alone, and a site's is that within a sphere whose radius is about 0.4 of its atom's shortest bond.", "A label such as O1 counts that element's sites, in the structure's order.", "In our tests on oxides, the gap in r²SCAN with a U missed measured ones by 0.5 eV on average, and was about as often too wide as too narrow."], "caution": "Some of these results are doubtful; see the notes after them.", "values": {"magnetic_order": "ferrimagnetic", "kind_of_order_is_decided_in_this_method": true, "net_moment_μB_per_formula_unit": 0.0, "site_moments_μB": {"Co": 2.51, "Cr": -2.45, "O1": 0.04, "O2": 0.04}, "list_of_orders": [{"order": "the ground state's order (spins opposed in none of the Cr–Cr pairs at 2.97 Å and all of the Co–Cr pairs at 3.46 Å)", "energy_meV_per_magnetic_atom": -32}, {"order": "spins opposed in none of the Cr–Cr pairs at 2.97 Å and 5/6 of the Co–Cr pairs at 3.46 Å", "energy_meV_per_magnetic_atom": -29}, {"order": "spins opposed in none of the Cr–Cr pairs at 2.97 Å and 3/4 of the Co–Cr pairs at 3.46 Å", "energy_meV_per_magnetic_atom": -26}, {"order": "spins opposed in all of the Cr–Cr pairs at 2.97 Å and half of the Co–Cr pairs at 3.46 Å", "energy_meV_per_magnetic_atom": -21}, {"order": "parallel spins", "energy_meV_per_magnetic_atom": 0}]}, "structure": {"cell": {"a": 5.915, "c": 8.361}, "sites": [["Co", "4c", 0.2515, 0.2515, 0.375], ["Ga", "4a", 0, 0.2482, 0], ["Cr", "4b", 0.5, 0.2484, 0], ["O", "8d", 0.0223, 0.2488, 0.7625], ["O", "8d", 0.249, 0.4741, 0.9883]], "relaxed_in": "r²SCAN+U (U = 2.3 eV on Co and 1 eV on Cr)", "starting_structure": "a calculated one from the Open Quantum Materials Database"}, "ground_state": {"method": "r²SCAN+U", "program": "dft", "energy_above_hull_meV_per_atom": 2}, "notes_on_the_results": {"notes": ["By their coarse meshes of k-points, the list's energies can be several meV off.", "Spins are parallel out to 2.97 Å, and opposed in all of the Co–Cr pairs at 3.46 Å and in none of the Co–Co pairs at 3.61 Å.", "This is the lowest state found from 33 collinear starts. The list's distances and energies, per Co or Cr atom, are from rougher runs with fewer k-points, on the structure relaxed from parallel spins. With the full k-points, and relaxed only where that promised a gain, this state lies 32 meV per Co or Cr atom below parallel spins. Relaxing this order promised next to no gain, so its structure is the one to which the parallel start relaxed. The list leaves out further states, from −26 up.", "The electrons with a U may settle in several states, and this is the lowest that a search found in this cell."]}}